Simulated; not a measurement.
{"formula": "Ba3AuBi3", "space_group": "Imm2", "property": "electric field gradients and quadrupole couplings", "method": {"name": "r²SCAN+rVV10", "program": "dft", "known_error": "These runs use's own PAW data, which differ from the ground state's."}, "notes": ["Spin–orbit coupling is left out, which can move the gradients at and beside Au and Bi. In our tests it moved some heavy elements' by next to nothing, and Bi's in Bi₂Se₃ by over half."], "caution": "Some of these results are doubtful; see the notes after them.", "values": {"sites": {"Ba1": {"Vzz_1e21_V_per_m2": 7.14, "asymmetry": 0.25, "isotope": "137Ba", "quadrupole_coupling_size_MHz": 40.7, "highest_NQR_line_MHz": 20.6}, "Ba2": {"Vzz_1e21_V_per_m2": 3.26, "asymmetry": 0.72, "isotope": "137Ba", "quadrupole_coupling_size_MHz": 18.6, "highest_NQR_line_MHz": 10.1}, "Ba3": {"Vzz_1e21_V_per_m2": -2.86, "asymmetry": 0.72, "isotope": "137Ba", "quadrupole_coupling_size_MHz": 16.3, "highest_NQR_line_MHz": 8.85}, "Au": {"Vzz_1e21_V_per_m2": 36.7, "asymmetry": 0.2, "isotope": "197Au", "quadrupole_coupling_size_MHz": 485, "highest_NQR_line_MHz": 244}, "Bi1": {"Vzz_1e21_V_per_m2": -45.0, "asymmetry": 0.54, "Vzz_axis": "along a", "isotope": "209Bi", "quadrupole_coupling_size_MHz": 459, "highest_NQR_line_MHz": 74.7}, "Bi2": {"Vzz_1e21_V_per_m2": -54.8, "asymmetry": 0.64, "Vzz_axis": "along a", "isotope": "209Bi", "quadrupole_coupling_size_MHz": 559, "highest_NQR_line_MHz": 90.0}, "Bi3": {"Vzz_1e21_V_per_m2": 88.7, "asymmetry": 0.97, "isotope": "209Bi", "quadrupole_coupling_size_MHz": 905, "highest_NQR_line_MHz": 139}}}, "structure": {"cell": {"a": 4.981, "b": 5.03, "c": 21.234}, "sites": [["Ba", "2a", 0, 0, 0], ["Ba", "2a", 0, 0, 0.3581], ["Ba", "2b", 0, 0.5, 0.1732], ["Au", "2b", 0, 0.5, 0.6088], ["Bi", "2a", 0, 0, 0.5336], ["Bi", "2a", 0, 0, 0.8342], ["Bi", "2b", 0, 0.5, 0.7391]], "relaxed_in": "r²SCAN+rVV10", "starting_structure": "a calculated one from the Alexandria database"}, "ground_state": {"method": "r²SCAN+rVV10", "program": "dft", "energy_above_hull_meV_per_atom": 114, "magnetic_order": "none"}, "notes_on_the_results": {"notes": ["The gradients are for atoms at rest. Vzz is the tensor's principal value of largest size. A coupling is the size of eQVzz/h, for the isotope's tabulated quadrupole moment Q (Stone, IAEA, INDC(NDS)-0833, 2021, and for Bi arXiv:2503.19488). A site's number counts its element's sites in the structure's order.", "By Löwdin's projections in the DFT code, Bi1's p orbital along the axis of Vzz holds 1.38 electrons, and the two across it 1.24 each on average; Bi2's p orbital along the axis of Vzz holds 1.39 electrons, and the two across it 1.12 each on average; Bi3's p orbital along the axis of Vzz holds 0.90 electrons, and the two across it 1.28 each on average. These counts move charge from anions to cations, so they compare only between sites with like neighbours, and to about 0.03 electron. In our tests such counts followed large changes of a gradient, but not always those of about 10%.", "The gradient at Au is less sure than the known error says. Those of linear gold(I) were 11 to 38% too small, and those of square-planar gold(III) up to 1.9 mm/s off, most of all where the measured one is near zero.", "At Ba1, Ba2, Ba3 and Au, a coarser mesh of k-points may change the gradient by up to a quarter, or by 0.04 × 10²¹ V/m² where it is small.", "Where the asymmetry is near 1, Vzz's sign and axis say little."]}, "run_times": {"this_property": ["r²SCAN+rVV10 single point with electric field gradients (7 atoms, 1,600 k-points): 4.1 min on 4 vCPUs (Intel Xeon).", "r²SCAN+rVV10 single point with electric field gradients on a coarser k-mesh as a check (7 atoms, 720 k-points): 61 s on 4 vCPUs (Intel Xeon).", "r²SCAN+rVV10 single point (7 atoms, 392 k-points): 36 s on 16 vCPUs (Intel Xeon).", "Together these used 30 vCPU-minutes."]}}